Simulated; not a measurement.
{"formula": "Ba2TiGe2O8", "space_group": "P4bm", "property": "relaxed structure and ground state", "method": {"name": "r²SCAN+rVV10", "program": "dft", "in_general": "The crystal is relaxed with density functional theory in a plane-wave PAW code, using r²SCAN+rVV10, with spin. That is r²SCAN, a meta-GGA functional, with the nonlocal rVV10 term for dispersion forces. DFT starts from a learned potential's guess (PET-MAD or PET-OMat) where that lies near the starting structure, and from the starting structure too where the guess goes far. A few collinear magnetic orders are tried wherever a moment survives, and the relaxation keeps the starting symmetry unless such an order lowers it. All this is at 0 K, for perfectly ordered crystals, without zero-point energy, spin–orbit coupling or a Hubbard U."}, "values": {"volume_Å3_per_atom": 15.59, "density_g_per_cm3": 4.88, "formation_energy_eV_per_atom": -2.743, "cohesive_energy_eV_per_atom": 5.84, "band_gap_eV": 4.45, "least_direct_gap_eV": 4.51, "magnetic_order": "none"}, "structure": {"cell": {"a": 8.74, "c": 5.305}, "sites": [["Ba", "4c", 0.172, 0.672, 0], ["Ti", "2a", 0, 0, 0.4457], ["Ge", "4c", 0.3682, 0.8682, 0.4807], ["O", "2a", 0, 0, 0.7642], ["O", "2b", 0.5, 0, 0.3415], ["O", "4c", 0.3736, 0.8736, 0.8028], ["O", "8d", 0.0806, 0.1982, 0.3311]], "relaxed_in": "r²SCAN+rVV10", "starting_structure": "a measured one from the Crystallography Open Database", "before_relaxation": {"space_group": "Cmm2", "cell": {"a": 12.292, "b": 12.31, "c": 5.366}, "sites": [["Ba", "4d", 0.1723, 0, 0], ["Ba", "4e", 0, 0.3277, 0.0007], ["Ti", "4c", 0.25, 0.25, 0.5377], ["Ge", "4d", 0.3695, 0, 0.5037], ["Ge", "4e", 0, 0.1325, 0.5142], ["O", "2a", 0, 0, 0.6548], ["O", "2b", 0, 0.5, 0.6348], ["O", "4c", 0.25, 0.25, 0.2177], ["O", "4d", 0.3734, 0, 0.189], ["O", "4e", 0, 0.1246, 0.1925], ["O", "8f", 0.1143, 0.1914, 0.6548], ["O", "8f", 0.1922, 0.3924, 0.6368]]}}, "measured": ["Measured at an unlisted temperature, in space group Cmm2: a = 12.292 Å, b = 12.310 Å and c = 5.366 Å (Nippon Kagaku Kaishi, page 1557, 1981; COD 1535735). The relaxed volume is 0.2% smaller. The relaxed crystal is more symmetric than the measured one: its cell's shape differs by strains of up to 1.1%, and its atoms are displaced by up to 0.11 Å."], "notes_on_the_results": {"notes": ["Relaxed Ba₂TiGe₂O₈: space group P4bm, 26 atoms in the primitive cell, 15.59 Å³ per atom, 4.88 g/cm³", "The crystal began in space group Cmm2 with 26 atoms in the primitive cell, and ended within 0.03 Å of this higher symmetry.", "Neighbours: Ba has 10 O (8 at 2.70 to 3.04 and 2 at 3.47 Å) [3 more O at 4.09 to 4.16 Å]. Ti has 5 O (1 at 1.69 and 4 at 1.97 Å) [TiO₅ square pyramid]. Ge has 4 O (1 at 1.71, 2 at 1.74 and 1 at 1.79 Å) [GeO₄ tetrahedron, angles 101 to 118°]. O1 has 1 Ti at 1.69 Å and 4 Ba at 3.47 Å. O2 has 2 Ge at 1.79 Å (131° apart) and 2 Ba at 2.79 Å. O3 has 1 Ge at 1.71 Å and 3 Ba (1 at 2.70 and 2 at 2.84 Å). O4 has 1 Ge at 1.74 Å, 1 Ti at 1.97 Å (Ge–O–Ti 135°) and 2 Ba at 2.80 and 3.04 Å. The shortest Ge–Ge distance is 3.26 Å, Ti–Ge 3.42 Å and Ba–Ge 3.52 Å.", "DFT ends in this structure both from the starting structure and from a learned potential's guess.", "Formation energy: −2.743 eV per atom, from bcc Ba (space group Im-3m), ω-Ti (space group P6/mmm, lower in r²SCAN+rVV10 than its usual form), Ge (space group Fd-3m) and O₂ molecules.", "Magnetism: no moments survive from a start with parallel spins.", "Band gap (r²SCAN+rVV10): 4.45 eV, indirect, from a point near k = (0.25, 0.25, 0) to Γ. At their nearest, the two edges' k-points lie 0.25 Å⁻¹ apart. The least direct gap is 4.51 eV, at Γ. Here k is in the reciprocal axes of the conventional cell."]}, "run_times": {"this_calculation": ["r²SCAN+rVV10 single point, 2 runs (26 atoms): 14 s (24 k-points, spin-polarised) and 18 s (90 k-points) on 16 vCPUs (Intel Xeon).", "r²SCAN+rVV10 single point (26 atoms, 24 k-points, spin-polarised): 39 s on 4 vCPUs (Intel Xeon).", "r²SCAN+rVV10 relaxation, 2 runs (26 atoms): 10 s (16 k-points, 5 steps) and 29 s (24 k-points, 7 steps) on 16 vCPUs (Intel Xeon).", "r²SCAN+rVV10 single point with band energies, 2 runs (26 atoms, 24 k-points): 20 s (bands at 33 k-points) and 36 s (bands at 25 k-points) on 16 vCPUs (Intel Xeon).", "Together these used 36 vCPU-minutes."]}}